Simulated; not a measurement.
{"formula": "Tl3Zn2MnF9", "space_group": "P-3m1", "property": "effective masses", "method": {"name": "r²SCAN+U without spin–orbit coupling or phonons, as the bare bands' conductivity masses, averaged over each edge's carriers at 300 K", "program": "The DFT code and BoltzTraP2 26.3.1", "known_error": "We have no test on magnets, whose masses depend strongly on the functional and the U."}, "notes": ["A carrier's mass is the harmonic mean over directions.", "The distance to the next band is the least at one k-point, among the states within 0.1 eV of the edge.", "The masses are averaged over magnetic domains.", "Spin–orbit coupling on its heavy atoms can change the masses markedly.", "The moments are held in their order, which a real crystal may have lost at 300 K. Another order, even of nearly the same energy, can halve or double a heavy mass.", "These masses can depend strongly on the U, and with the same U two codes differed by a quarter in one of our tests. Real carriers in such a crystal may hop as small polarons, which are left out.", "The remaining notes are on the crystal's structure and ground state.", "In our tests on five chlorides and bromides, the gap in r²SCAN with a U was up to 1.5 eV too narrow. We have tested no fluoride, whose gap may be several eV too narrow.", "With spin–orbit coupling a gap in r²SCAN+U is usually too narrow, so it needn't be nearer the real one than the gap without.", "r²SCAN+U can choose the wrong magnetic order, or give one to a crystal that really has none."], "caution": "The crystal's structure or ground state is in some doubt; see the notes after the results.", "structure": {"cell": {"a": 5.883, "c": 7.211}, "sites": [["Tl", "1a", 0, 0, 0], ["Tl", "2d", "1/3", "2/3", 0.3306], ["Zn", "2d", "1/3", "2/3", 0.837], ["Mn", "1b", 0, 0, 0.5], ["F", "3e", 0.5, 0, 0], ["F", "6i", 0.1701, 0.8299, 0.6722]], "relaxed_in": "r²SCAN+U (U = 1.7 eV on Mn)", "starting_structure": "a calculated one from the Alexandria database"}, "values": {"electron_mass_mₑ": 0.52, "electron_density_of_states_mass_mₑ": 1.1, "effective_density_of_conduction_states_at_300_K_per_cm3": 3e+19, "distance_to_the_next_conduction_band_of_its_spin_eV": 0.57, "hole_mass_mₑ": 2.6, "hole_masses_by_direction_mₑ": {"in the ab plane": 2.3, "along c": 3.7}, "hole_density_of_states_mass_mₑ": 4.2, "effective_density_of_valence_states_at_300_K_per_cm3": 2.1e+20, "distance_to_the_next_valence_band_of_its_spin_eV": 0.1}, "ground_state": {"method": "r²SCAN+U", "program": "dft", "energy_above_hull_meV_per_atom": 0, "magnetic_order": "antiferromagnetic"}, "notes_on_the_results": {"notes": ["The magnetic cell is twice as large as the crystal's primitive cell. That folds the bands, so the next band can be the same one, brought from another wavevector.", "The remaining notes are on the crystal's structure and ground state.", "The ground state's band edges weren't searched for again with spin–orbit coupling, so its gap with that may be too wide."]}, "run_times": {"this_property": ["r²SCAN+U single point with band energies, 7 runs (30 atoms, 144 k-points, spin-polarised): from 22 s (bands at 1 k-point) to 5.4 min (bands at 262 k-points) on 16 vCPUs, summing to 15 min.", "BoltzTraP2, band interpolation and Boltzmann transport (30 atoms, 6 bands, 808 irreducible k-points): 22 s on 4 vCPUs (Intel Xeon).", "Together these used 4.1 vCPU-hours."]}}